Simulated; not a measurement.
{"formula": "HgCd3Cl8", "space_group": "R-3m", "property": "point defect", "of": {"defect": "Li on Hg's site"}, "method": {"name": "HSE06 supercell at one k-point, with the atoms held where r²SCAN+rVV10 left them after a search in PBEsol, and corrected for its size", "program": "VASP 6.6.1, with our DFT code for the band gap and the permittivities, and pydefect 0.10.1 for the correction", "known_error": "Only two deep acceptors' levels were checked, which were 0.06 and 0.13 eV deeper than measured; it binds localised holes less deeply than our study in r²SCAN, by up to 2 eV in the widest gaps."}, "notes": ["Charges from +1 to −1 were calculated, in a supercell of 48 atoms whose images lie 10.6 Å apart. There, at one mean-value k-point, away from Γ, VASP relaxed nine defect structures with PBEsol, and then, with r²SCAN+rVV10, the best at each charge that the defect held. A relaxation stops, often at its first step in the second functional, once it is predicted to gain under 4 meV more in the first or 8 meV in the second, and that gain is counted. One that runs out of steps may have up to 50 meV left. The size correction (after Kumagai and Oba) uses a static permittivity of 4.0 to 8.5 by axis.", "Only the nearest neighbours are listed, so longer bonds may be left out.", "The remaining notes are on the crystal's structure and ground state.", "The gap of a halide in r²SCAN+rVV10 is typically 25 to 35% too narrow, by our tests."], "caution": "Some of these results are doubtful; see the notes after them.", "values": {"host_band_gap_eV": 3.78, "stable_charges": [0, -1], "further_charges_may_be_stable": true, "transition_levels": [{"charges": "0/-1", "above_valence_band_eV": null, "below_conduction_band_eV": null}]}, "structure": {"cell": {"a": 7.7, "c": 17.432}, "sites": [["Hg", "3a", 0, 0, 0], ["Cd", "9e", 0.5, 0, 0], ["Cl", "6c", 0, 0, 0.2511], ["Cl", "18h", 0.1641, 0.8359, 0.5838]], "relaxed_in": "r²SCAN+rVV10", "starting_structure": "a calculated one from the Alexandria database"}, "ground_state": {"method": "r²SCAN+rVV10", "program": "our DFT code", "energy_above_hull_meV_per_atom": 8, "magnetic_order": "none"}, "notes_on_the_results": {"notes": ["VASP then ran HSE06 on two of the defect's structures and on the perfect cell, with the atoms held. Those are the states that were stable in r²SCAN or might become so, and the hybrid hasn't tested any other charge. The valence-band top is the perfect cell's highest level, moved by r²SCAN's step from its k-point to the true top, and the gap of 3.8 eV is HSE06's by our DFT code. These values leave out spin–orbit coupling, which narrows the ground state's gap by 0.04 eV.", "As the Fermi level rises through the gap, the defect's charge goes from 0 to −1. (0/−1) isn't settled: at a charge of 0, the study in r²SCAN, with self-interaction taken out, traps its hole, and the hybrid binds it less than that study does, and by under 0.6 eV if at all, on a structure from that study. It isn't known whether the defect can turn positive.", "Counting from the valence-band top, the study from r²SCAN+rVV10's energies, in the same gap, has (0/−1) at 1.20 eV. That study's energy at a charge of 0 isn't plain r²SCAN's, whose self-interaction tends to spread a carrier. The trapped hole's energy is taken from its orbital, as calculated in the same structure without that carrier.", "At a charge of −1, it has 6 Cl at 2.63 Å, where Hg had 6 Cl at 2.68 Å.", "With self-interaction taken out, the study in r²SCAN traps a hole 1.20 eV from the valence-band top, at a charge of 0. Methods can differ by half an eV or more on such a carrier, even on one structure.", "These further numbers aren't settled. A state at a charge of 0 isn't counted, since a carrier is bound less than in r²SCAN with its self-interaction taken out. If it is counted, then by HSE06's own states, at 0 and −1, (0/−1) lies 0.47 eV above the valence-band top.", "No starting structure put a second hole into the first one's distortion, so a state with two may lie lower than any here, which would deepen its level or add one.", "HSE06 often makes so wide a gap too narrow, by a few tenths of an eV or, in the widest, by over 2 eV, so levels may lie further from one edge or both than is given, and one just inside the true gap may be missed."]}, "run_times": {"this_property": ["Our DFT code, r²SCAN single point, 2 runs (12 atoms): 9 s (50 k-points) and 17 s (5×5×5 k-mesh) on 4 vCPUs (Intel Xeon).", "Our DFT code, r²SCAN single point with band energies, 3 runs (12 atoms): from 5 s (50 k-points, bands at 4 k-points) to 10 s (50 k-points, bands at 49 k-points) on 4 vCPUs, summing to 23 s.", "Our DFT code, HSE06 single point with band energies (12 atoms, 50 k-points, bands at 1 k-point): 35 s on 16 vCPUs (AMD EPYC).", "Our DFT code, r²SCAN DFPT Γ-point phonons, permittivity and Born charges with their ground state (12 atoms, 4×4×4 k-mesh, further k-points of its own for the field's response): 29 s on 16 vCPUs (AMD EPYC).", "pydefect, finite-size charge corrections, 13 runs: 2 to 3 s each on 4 vCPUs, summing to 32 s.", "Its runs, timed or not, include those on the perfect crystal, and the semilocal search for the defect's structures."]}}